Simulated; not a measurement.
{"formula": "Rh5Pt4Ga4", "space_group": "I4/m", "property": "Bader charges", "method": {"name": "r²SCAN, with Bader's analysis of the density", "program": "our DFT code", "known_error": "In our tests on over 100 crystals, our DFT code's and VASP's mean charges of an element differed by 0.01 e in the median, and by about 0.3 e at most, in perchlorates, where our DFT code's match a calculation with all the electrons."}, "notes": ["Sites are numbered by element in the order of the structure's list, and are given only where an element's atoms differ by 0.05 e or more.", "A Bader charge is not an oxidation state: in a salt it's usually smaller, and in an alloy it also counts how the atoms share the space.", "Our own script averages the atoms' charges, and gives any maximum of the density on a bond between two like atoms of a non-metal or metalloid to those atoms.", "Electrons between the atoms, as in an electride, count as an atom's unless the density has a maximum there.", "The values leave out spin–orbit coupling."], "structure": {"cell": {"a": 9.554, "c": 4.071}, "sites": [["Rh", "2a", 0, 0, 0], ["Rh", "8h", 0.3208, 0.4065, 0], ["Pt", "8h", 0.106, 0.6088, 0], ["Ga", "8h", 0.1147, 0.2341, 0]], "relaxed_in": "r²SCAN", "starting_structure": "a calculated one from the Alexandria database"}, "values": {"mean_charges_e": {"Rh": -0.24, "Pt": -0.5, "Ga": 0.81}, "charges_of_unlike_sites_e": {"Rh1": -0.39, "Rh2": -0.21}, "mean_basin_volumes_Å3": {"Rh": 15.1, "Pt": 17.4, "Ga": 10.2}}, "ground_state": {"method": "r²SCAN", "program": "our DFT code", "energy_above_hull_meV_per_atom": 35, "magnetic_order": "none"}, "run_times": {"this_property": ["Our DFT code, r²SCAN single point with Bader charges (13 atoms, 648 k-points): 17 s on 16 vCPUs (Intel Xeon)."]}}